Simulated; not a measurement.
{"formula": "CoNi2Rh", "space_group": "I-4m2", "property": "optical response and colour of a metal", "method": {"name": "r²SCAN", "program": "dft", "known_error": "In our tests on 21 metals, its reflectance near 633 nm missed the measured one by 4 percentage points in the median, but by 19 to 28 in copper, TiN and AuAl₂, and in an earlier test by 38 in VN."}, "notes": ["The spectrum is that of independent particles, without local fields or spin–orbit coupling. The free electrons' damping isn't calculated, but taken as 0.1 eV. The transitions between bands are smeared by 0.1 eV, and their lifetimes, which would smooth peaks and dips, are left out.", "A reflectance is a flat surface's at normal incidence, and the colour is that of its mirror reflection in daylight. They and ε are means over polarisations. The film is free-standing and has that mean ε, and the sunlight is AM1.5G. The sphere is far smaller than the wavelength, and a value for a range is a mean over photon energy.", "These are the figures of the magnetic order that is given, and can change much with that order. The plasma energy and colour can be far off if the moments are false.", "The lowest plasmon is taken as the first energy at which ε₁ rises through zero with an ε₂ under 2, or under 5 if that zero is sharp.", "The remaining notes are on the crystal's structure and ground state.", "r²SCAN can give a metal moments that are too large, or that the real one lacks, and can choose the wrong order."], "caution": "The crystal's structure or ground state is in some doubt; see the notes after the results.", "values": {"unscreened_plasma_energy_of_free_electrons_eV": 6.04, "polarisation_of_plasmon_and_onset": "none, as they are those of the mean ε", "lowest_plasmon_eV": null, "interband_onset_eV": null, "reflectance_percent": {"450 nm": 68, "550 nm": 68, "633 nm": 69, "650 nm": 69}, "permittivity_at_633_nm": {"ε1": -13, "ε2": 32}, "interband_ε2": {"0.5 eV": 58, "0.75 eV": 38, "1 eV": 45, "1.25 eV": 44, "1.5 eV": 41, "2 eV": 30, "3 eV": 15, "5 eV": 5.3}, "plasmonic_quality_−ε1/ε2_at_633_nm": 0.41, "colour_CIELAB": {"L*": 86, "a*": 0, "b*": 1, "C*": 1}, "sunlight_absorbed_by_an_opaque_piece_percent": 29, "daylight_through_a_10_nm_film_percent": 14, "width_of_hyperbolic_range_eV": 0.0, "absorption_of_a_small_sphere_in_water_um2_per_um3": {"400 to 700 nm": 11, "700 to 1350 nm": 3.3}, "mean_interband_ε2_from_800_to_2500_nm": 43}, "structure": {"cell": {"a": 3.655, "c": 6.972}, "sites": [["Co", "2a", 0, 0, 0], ["Ni", "2b", 0, 0, 0.5], ["Ni", "2c", 0, 0.5, 0.25], ["Rh", "2d", 0, 0.5, 0.75]], "relaxed_in": "r²SCAN", "starting_structure": "a calculated one from the Alexandria database"}, "ground_state": {"method": "r²SCAN", "program": "dft", "energy_above_hull_meV_per_atom": 0, "magnetic_order": "ferromagnetic"}, "notes_on_the_results": {"notes": ["The free electrons' plasma energy is 6.04 eV (6.0 across c and 6.1 along c). The mean ε₁ first rises through zero at 8.39 eV, but with an ε₂ of 2.6 that is too damped to count as a plasmon. With such a loss a zero counts only if its width is under a fifth of its energy, and this one's width is 7.43 eV. The mean ε has no plasmon up to 24 eV.", "The mean ε₂ of the transitions between bands is already over 1 at 0.3 eV, the lowest energy that is looked at, so no onset is given.", "At 633 nm, depending on the polarisation, it reflects 69% across c and 67% along c, a contrast of 2 points.", "The absorption of a small sphere of it in water has no strong, clear peak between 0.5 and 5 eV, but rises to 100 μm² per μm³ by 5 eV. The sphere's plasmon needs ε₁ near −3.5 and a small ε₂.", "The remaining notes are on the crystal's structure and ground state.", "The ground state leaves out spin–orbit coupling, which is strong on Rh, and can change or remove the moments, and with them the order and any gap."]}, "run_times": {"this_property": ["r²SCAN single point with independent-particle optics (4 atoms, 4,500 k-points, 2,250-point k-mesh for the optics, 75 bands, k·p interpolation between the k-points, spin-polarised): 5.0 min on 4 vCPUs (Intel Xeon)."]}}